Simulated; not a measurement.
{"formula": "SrBrF", "space_group": "P4/nmm", "property": "electric field gradients and quadrupole couplings", "method": {"name": "r²SCAN", "program": "dft", "known_error": "In our tests on 74 crystals, 83 quadrupole couplings of various elements lay typically 10% from the measured ones, and within 25% four times in five, though small ones can be far off."}, "notes": ["The gradients are for atoms at rest. Vzz is the tensor's principal value of largest size. A coupling is the size of eQVzz/h, for the isotope's tabulated quadrupole moment Q (Stone, IAEA, INDC(NDS)-0833, 2021).", "The remaining notes are on the crystal's structure and ground state.", "The gap of a halide in r²SCAN is typically 25 to 35% too narrow, by our tests."], "structure": {"origin_choice": 2, "cell": {"a": 4.218, "c": 7.408}, "sites": [["Sr", "2c", 0.25, 0.25, 0.1836], ["Br", "2c", 0.25, 0.25, 0.65], ["F", "2a", 0.75, 0.25, 0]], "relaxed_in": "r²SCAN", "starting_structure": "a calculated one from the Materials Project"}, "values": {"sites": {"Sr": {"Vzz_1e21_V_per_m2": 2.77, "asymmetry": 0.0, "isotope": "87Sr", "quadrupole_coupling_size_MHz": 20.4, "highest_NQR_line_MHz": 3.4}, "Br": {"Vzz_1e21_V_per_m2": -2.87, "asymmetry": 0.0, "Vzz_axis": "along c (towards a neighbouring Sr)", "isotope": "79Br", "quadrupole_coupling_size_MHz": 21.4, "highest_NQR_line_MHz": 10.7}, "F": {"Vzz_1e21_V_per_m2": -0.24, "asymmetry": 0.0}}}, "ground_state": {"method": "r²SCAN", "program": "dft", "energy_above_hull_meV_per_atom": 0, "magnetic_order": "none"}, "notes_on_the_results": {"notes": ["By Löwdin's projections, Br's p orbital along the axis of Vzz holds 1.82 electrons, and the two across it 1.80 each on average. These counts move charge from anions to cations, so they compare only between sites with like neighbours, and to about 0.03 electron. In our tests an imbalance of under 0.2 electron followed the gradient poorly."]}, "run_times": {"this_property": ["r²SCAN single point with electric field gradients (6 atoms, 294 k-points): 3 s on 4 vCPUs (AMD EPYC).", "r²SCAN single point (6 atoms, 294 k-points): 4 s on 4 vCPUs (AMD EPYC).", "Together these used 28 vCPU-seconds."]}}